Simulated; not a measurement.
{"formula": "C28H28CuN14", "space_group": "P-1", "property": "surface energy and band edges", "of": {"face": "(0 1 -1)", "termination": "H (out of C4H5), with CN (out of C2H2N) at 1.02 Å, N at 2.04 Å, C (out of CH2N) at 2.13 Å, CH at 2.39 Å, H2N (out of CH2N) at 2.77 Å, HN at 3.00 Å, H at 3.12 Å, HN at 3.45 Å, C at 3.58 Å, C at 3.71 Å, CH2 (out of C2H2N) at 3.91 Å, H at 4.22 Å, C3N at 4.46 Å, C4H4 (out of C4H5) at 4.85 Å and CN at 5.09 Å beneath it as cut"}, "method": {"name": "r²SCAN+rVV10 on a slab", "program": "dft"}, "notes": ["The cut isn't flat, but goes round some atoms.", "The cut breaks 1.7 Cu–N (2.00 Å) bonds per nm², for the two new faces together.", "The slab is bare and stoichiometric. A learned potential (PET-OMat) chose its cut and starting positions, from which r²SCAN+rVV10 relaxed it, with its middle held.", "The remaining notes are on the crystal's structure and ground state.", "r²SCAN makes azides too stable beside N₂. So an azide can seem stable though the real one would release energy by giving off N₂.", "Without a U, the gap in r²SCAN+rVV10 of a compound with moments on an open d shell can be several times too narrow.", "r²SCAN+rVV10 can choose the wrong magnetic order, or give one to a crystal that really has none."], "caution": "Some of these results are doubtful; see the notes after them.", "structure": {"cell": {"a": 8.204, "b": 9.253, "c": 9.377, "alpha": 74.41, "beta": 89.72, "gamma": 74.95}, "sites": [["Cu", "1a", 0, 0, 0], ["C", "2i", 0.1152, 0.0582, 0.2814], ["C", "2i", 0.1308, 0.357, 0.4383], ["C", "2i", 0.1783, 0.8132, 0.2922], ["C", "2i", 0.1988, 0.9789, 0.417], ["C", "2i", 0.2125, 0.3904, 0.3082], ["C", "2i", 0.224, 0.3007, 0.5744], ["C", "2i", 0.2728, 0.7633, 0.9104], ["C", "2i", 0.3315, 0.6952, 0.5431], ["C", "2i", 0.3517, 0.9722, 0.897], ["C", "2i", 0.3871, 0.3699, 0.3123], ["C", "2i", 0.3982, 0.281, 0.5795], ["C", "2i", 0.4686, 0.4031, 0.1675], ["C", "2i", 0.4811, 0.3164, 0.4497], ["C", "2i", 0.4825, 0.8718, 0.8531], ["N", "2i", 0.0468, 0.2634, 0.936], ["N", "2i", 0.1044, 0.9533, 0.205], ["N", "2i", 0.1245, 0.357, 0.9065], ["N", "2i", 0.2003, 0.4516, 0.8741], ["N", "2i", 0.2225, 0.9031, 0.9325], ["N", "2i", 0.2368, 0.8238, 0.4222], ["N", "2i", 0.4301, 0.7404, 0.8618], ["H", "2i", 0.0052, 0.6253, 0.568], ["H", "2i", 0.064, 0.1815, 0.2328], ["H", "2i", 0.1407, 0.4322, 0.2015], ["H", "2i", 0.1616, 0.2723, 0.6765], ["H", "2i", 0.1885, 0.7046, 0.2659], ["H", "2i", 0.2007, 0.6783, 0.927], ["H", "2i", 0.2339, 0.0174, 0.5083], ["H", "2i", 0.2755, 0.7081, 0.646], ["H", "2i", 0.3111, 0.5883, 0.5269], ["H", "2i", 0.3416, 0.0875, 0.9068], ["H", "2i", 0.3695, 0.4585, 0.0777], ["H", "2i", 0.3945, 0.1188, 0.1823], ["H", "2i", 0.447, 0.5222, 0.8363], ["H", "2i", 0.47, 0.2389, 0.6863]], "relaxed_in": "r²SCAN+rVV10", "starting_structure": "a measured one from the Crystallography Open Database", "slab": {"atoms": 213, "thickness_A": 16.5, "surface_cell": {"a": 8.2, "b": 14.84, "gamma": 99.5}}}, "values": {"surface_energy_J_per_m2": null, "ionisation_energy_eV": null, "electron_affinity_eV": null}, "ground_state": {"method": "r²SCAN+rVV10", "program": "dft", "energy_above_hull_meV_per_atom": 245, "magnetic_order": "ferromagnetic", "kind_of_order_is_decided_in_this_method": false}, "notes_on_the_results": {"notes": ["More than 3.5 Å below the face, neighbouring atoms move 0.9 Å against each other as the slab relaxes, so it may no longer be a piece of this crystal. So its figures are unreliable, and none is given as a value.", "The remaining notes are on the crystal's structure and ground state.", "The crystal's relaxation began in space group P1 with 71 atoms in the primitive cell, and ended within 0.03 Å of the higher symmetry of space group P-1.", "The magnetic order is undecided, since the lowest states are too close to rank with confidence. The spins lie 8.2 Å or more apart and hardly couple, so they would be paramagnetic at all but the lowest temperatures."], "on_the_method": {"known_error": "None applies, since it gives no value."}}, "run_times": {"this_property": ["The learned potential PET-OMat, first guess at the structure, which DFT may not use (71 atoms): 78 s on 4 vCPUs (AMD EPYC).", "The learned potential PET-OMat, screening and relaxations of candidate slabs, 8 runs: from 8 s (at most 96 atoms) to 15 min (at most 200 atoms, 10 faces) on 16 vCPUs, summing to 45 min.", "r²SCAN+rVV10 single point, 14 runs (spin-polarised): from 37 s (71 atoms, 20 k-points) to 19 min (213 atoms, 35 k-points, cell with vacuum) on 16 vCPUs, summing to 66 min.", "r²SCAN+rVV10 relaxation in a fixed cell, 8 runs (spin-polarised, cell with vacuum): from 3.8 min (142 atoms, 4 k-points, 12 steps) to 17 min (213 atoms, 6 k-points, 21 steps) on 16 vCPUs (Intel Xeon), summing to 73 min.", "r²SCAN+rVV10 single point with band energies, 4 runs (spin-polarised): from 41 s (71 atoms, 12 k-points, bands at 1 k-point) to 12 min (213 atoms, 12 k-points, bands at 17 k-points, cell with vacuum) on 16 vCPUs (Intel Xeon), summing to 32 min.", "HSE06 single point with band energies (71 atoms, 12 k-points, bands at 3 k-points, spin-polarised): 2.5 min on 32 vCPUs (Intel Xeon).", "HSE06 single point (142 atoms, 4 k-points, spin-polarised, cell with vacuum): 13 min on 16 vCPUs (Intel Xeon).", "Together these used 63 vCPU-hours.", "These runs were for 3 cuts of its faces together."]}}